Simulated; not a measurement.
{"formula": "V12ZnSn3", "space_group": "Pmmm", "property": "Mössbauer parameters", "of": {"nucleus": "119Sn"}, "method": {"name": "r²SCAN", "program": "dft", "known_error": "In our tests its isomer shifts missed 27 measured ones by 0.12 mm/s on average, and its splittings were typically a quarter off, and too large for tin(II)."}, "notes": ["The parameters are for atoms at rest. Velocities are for the γ ray of 23.87 keV. The splitting has the sign of eQVzz, for the excited level's tabulated quadrupole moment Q of −132 mb (Stone, IAEA, INDC(NDS)-0833, 2021). A site's number counts its element's sites in the structure's order.", "The hyperfine field rests on the calculated magnetic order, leaves out its orbital and dipolar parts, and isn't given as a value. At Sb in Pd₂MnSb it was 15% too large (Phys. Rev. C 13, OSTI 7362589).", "The isomer shift is against CaSnO₃ or SnO₂, from the density at the nucleus by a straight line that is fitted to the measured shifts of 27 sites. How well it ranks similar crystals hasn't been tested.", "Spin–orbit coupling is left out, which can move the gradients at and beside Sn. In our tests it moved some heavy elements' by next to nothing, and Bi's in Bi₂Se₃ by over half.", "The gradients are those of the magnetic state, whose order, uneven filling of the orbitals or slight distortion can give a site a gradient or an asymmetry that the structure's symmetry forbids.", "The remaining notes are on the crystal's structure and ground state.", "r²SCAN can give a metal moments that are too large, or that the real one lacks, and can choose the wrong order."], "caution": "The crystal's structure or ground state is in some doubt; see the notes after the results.", "structure": {"cell": {"a": 4.981, "b": 4.973, "c": 9.952}, "sites": [["V", "2m", 0, 0.2595, 0], ["V", "2n", 0, 0.2481, 0.5], ["V", "2s", 0.5, 0, 0.1206], ["V", "2s", 0.5, 0, 0.3731], ["V", "4x", 0.2537, 0.5, 0.2414], ["Zn", "1f", 0.5, 0.5, 0], ["Sn", "1h", 0.5, 0.5, 0.5], ["Sn", "2q", 0, 0, 0.2489]], "relaxed_in": "r²SCAN", "starting_structure": "a calculated one from the Alexandria database"}, "values": {"sites": {"Sn1": {"isomer_shift_mm_per_s": 1.45, "quadrupole_splitting_mm_per_s": -0.32, "Vzz_1e21_V_per_m2": 3.83, "asymmetry": 0.35, "Vzz_axis": "at 80° to its shortest bond (to V)", "contact_hyperfine_field_T": null}, "Sn2": {"isomer_shift_mm_per_s": 1.47, "quadrupole_splitting_mm_per_s": -0.16, "Vzz_1e21_V_per_m2": 1.95, "asymmetry": 0.06, "Vzz_axis": "at 75° to its shortest bond (to V)", "contact_hyperfine_field_T": null}}, "mean_isomer_shift_mm_per_s": 1.46}, "ground_state": {"method": "r²SCAN", "program": "dft", "energy_above_hull_meV_per_atom": 21, "magnetic_order": "antiferromagnetic"}, "notes_on_the_results": {"notes": ["At Sn1 the calculation gives a contact hyperfine field of zero.", "At Sn2 the calculation gives a contact hyperfine field of size 0.3 T.", "By Löwdin's projections, Sn1's valence shell holds 1.36 s and 3.47 p electrons, of which the p orbital along the axis of Vzz holds 1.15 electrons, and the two across it 1.16 each on average; Sn2's valence shell holds 1.35 s and 3.47 p electrons, of which the p orbital along the axis of Vzz holds 1.16 electrons, and the two across it 1.16 each on average. These counts move charge from anions to cations, so they compare only between sites with like neighbours, and to about 0.03 electron. In our tests an imbalance of under 0.2 electron followed the gradient poorly. In a few test crystals an s electron was worth about +3.6 mm/s of shift, and a p electron −0.4.", "The remaining notes are on the crystal's structure and ground state.", "In its magnetic order, a distortion strains the crystal by up to 0.6% and shifts atoms by up to 0.06 Å, which is averaged out in the structure that is given."]}, "run_times": {"this_property": ["r²SCAN single point with electric field gradients, 2 runs (16 atoms, spin-polarised): 2.7 min (360 k-points) and 12 min (784 k-points) on 16 vCPUs.", "r²SCAN single point (16 atoms, 360 k-points, spin-polarised): 3.6 min on 16 vCPUs (AMD EPYC).", "Together these used 4.8 vCPU-hours."]}}